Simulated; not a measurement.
{"formula": "BaSe", "space_group": "R3m", "property": "Bader charges", "method": {"name": "r²SCAN+rVV10, with Bader's analysis of the density", "program": "our DFT code", "known_error": "In our tests on over 100 crystals, our DFT code's and VASP's mean charges of an element differed by 0.01 e in the median, and by about 0.3 e at most, in perchlorates, where our DFT code's match a calculation with all the electrons."}, "notes": ["A Bader charge is not an oxidation state: in a salt it's usually smaller, and in an alloy it also counts how the atoms share the space.", "Our own script averages the atoms' charges, and gives any maximum of the density on a bond between two like atoms of a non-metal or metalloid to those atoms.", "The remaining notes are on the crystal's structure and ground state.", "The gap in r²SCAN+rVV10 is typically 20 to 30% too narrow, by our tests."], "values": {"mean_charges_e": {"Ba": 1.43, "Se": -1.43}, "mean_basin_volumes_Å3": {"Ba": 29.0, "Se": 43.0}}, "structure": {"cell": {"a": 4.562, "c": 23.98}, "sites": [["Ba", "3a", 0, 0, 0], ["Ba", "3a", 0, 0, 0.1688], ["Se", "3a", 0, 0, 0.4167], ["Se", "3a", 0, 0, 0.5852]], "relaxed_in": "r²SCAN+rVV10", "starting_structure": "a calculated one from the Alexandria database"}, "ground_state": {"method": "r²SCAN+rVV10", "program": "our DFT code", "energy_above_hull_meV_per_atom": 80, "magnetic_order": "none"}, "notes_on_the_results": {"notes": ["The remaining notes are on the crystal's structure and ground state.", "The crystal lies 80 meV per atom above another structure of this formula, a measured one (COD 9008601) in space group Fm-3m."]}, "run_times": {"this_property": ["Our DFT code, r²SCAN+rVV10 single point with Bader charges (4 atoms, 256 k-points): 26 s on 4 vCPUs (Intel Xeon)."]}}